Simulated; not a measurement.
{"formula": "GaAl3Sb4", "space_group": "P-43m", "property": "point defect", "of": {"defect": "interstitial Al"}, "method": {"name": "HSE06 supercell at one k-point, with the atoms held where r²SCAN+rVV10 left them after a search in PBEsol, and corrected for its size", "program": "VASP 6.6.1, with our DFT code for the band gap and the permittivities, and pydefect 0.10.1 for the correction", "known_error": "This sort of defect wasn't checked systematically, but donors' levels deeper than 0.1 eV were 0.3 eV from measured ones on average, and anion vacancies' 0.5 eV."}, "notes": ["Charges from +3 to +1 were calculated, in a supercell of 48 atoms whose images lie 10.6 Å apart. There, at one mean-value k-point, away from Γ, VASP relaxed five defect structures with PBEsol, and then, with r²SCAN+rVV10, the best at each charge that the defect held. A relaxation stops, often at its first step in the second functional, once it is predicted to gain under 4 meV more in the first or 8 meV in the second, and that gain is counted. One that runs out of steps may have up to 50 meV left. The size correction (after Kumagai and Oba) uses a static permittivity of 12.5.", "Each charge's spin was chosen in PBEsol, at a k-point that splits degenerate levels, so a higher one may be the true one. Only its likeliest places were calculated, so a lower one may have been missed. Only the nearest neighbours are listed, so longer bonds may be left out.", "A shallow level's depth isn't the hybrid's own, since the model takes its mass and permittivity from the study in r²SCAN.", "The remaining notes are on the crystal's structure and ground state.", "Without spin–orbit coupling, a narrow gap in r²SCAN+rVV10 of a compound of Sb, Te, Hg or Tl can be too wide as well as too narrow.", "With spin–orbit coupling a gap in r²SCAN+rVV10 is usually too narrow, so it needn't be nearer the real one than the gap without."], "caution": "Some of these results are doubtful; see the notes after them.", "values": {"host_band_gap_eV": 1.12, "stable_charges": [2, 1, 0], "further_charges_may_be_stable": true, "transition_levels": [{"charges": "+2/+1", "above_valence_band_eV": 0.27, "below_conduction_band_eV": 0.85}, {"charges": "+1/0", "above_valence_band_eV": 1.11, "below_conduction_band_eV": 0.01, "kind": "shallow donor"}]}, "structure": {"cell": {"a": 6.146}, "sites": [["Ga", "1a", 0, 0, 0], ["Al", "3c", 0, 0.5, 0.5], ["Sb", "4e", 0.2494, 0.2494, 0.2494]], "relaxed_in": "r²SCAN+rVV10", "starting_structure": "an ordered model of a disordered alloy, made by putting other elements into a structure from the Materials Project or the Crystallography Open Database and relaxing it with the learned potential PET-OMat"}, "ground_state": {"method": "r²SCAN+rVV10", "program": "our DFT code", "energy_above_hull_meV_per_atom": 2, "magnetic_order": "none"}, "notes_on_the_results": {"notes": ["VASP then ran HSE06 on three of the defect's structures and on the perfect cell, with the atoms held. Those are the states that were stable in r²SCAN or might become so, and the hybrid hasn't tested any other charge. The valence-band top is the perfect cell's highest level, moved by r²SCAN's step from its k-point to the true top, and the gap of 1.1 eV is HSE06's by our DFT code. These values leave out spin–orbit coupling, which narrows the ground state's gap by 0.21 eV.", "As the Fermi level rises through the gap, the defect's charge goes from +2 to +1, then 0. (+2/+1) lies 0.27 eV above the valence-band top and 0.85 eV below the conduction-band bottom. (+1/0) is shallow: no supercell had that charge, and a hydrogen-like model with a calculated band mass of 0.14 free-electron masses binds it by roughly 0.012 eV. No negative state was found to be stable in the gap.", "Counting from the valence-band top, the study from r²SCAN+rVV10's energies, in the same gap, has (+2/+1) at 0.26 eV; (+1/0) shallow, about 0.012 eV from the conduction-band bottom by a hydrogen-like model.", "At a charge of +2, with one unpaired electron, it has 4 Sb at 2.78 Å and 6 Al at 3.09 to 3.13 Å. At a charge of +1, it has 4 Sb at 2.81 Å and 6 Al at 3.07 to 3.13 Å.", "No run was made at a charge of 0, so a deeper state there isn't ruled out. No run was made at a negative charge, since the search stops where PBEsol shows no level of the defect's own for more electrons, so such a state isn't ruled out. That near the valence-band top, and at so high a charge, (+2/+1) may not lie in the gap at all, given the error of the correction for the cell's size."]}, "run_times": {"this_property": ["Our DFT code, r²SCAN single point, 2 runs (8 atoms): 5 s (54 k-points) and 8 s (256 k-points) on 4 vCPUs (AMD EPYC).", "Our DFT code, r²SCAN single point with band energies, 3 runs (8 atoms, 5×5×5 k-mesh): from 6 s (bands at 4 k-points) to 11 s (bands at 36 k-points) on 4 vCPUs (AMD EPYC), summing to 23 s.", "Our DFT code, HSE06 single point (8 atoms, 54 k-points): 17 s on 16 vCPUs (AMD EPYC).", "Our DFT code, r²SCAN DFPT Γ-point phonons, permittivity and Born charges with their ground state (8 atoms, 5×5×5 k-mesh, 7×7×7 k-mesh for the density and further k-points of its own for the field's response): 27 s on 16 vCPUs (AMD EPYC).", "pydefect, finite-size charge corrections, 11 runs: 2 to 3 s each on 4 vCPUs (AMD EPYC), summing to 30 s.", "Its runs, timed or not, include those on the perfect crystal, and the semilocal search for the defect's structures."]}}